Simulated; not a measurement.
{"material": "amorphous SiO₂/largely crystalline HfO₂ with an oxide layer of 75% Ga and 25% Mo", "family": "dipole layers between amorphous silica and largely crystalline hafnia", "design": {"dopant": "Mo", "codopant": "Ga", "share": 75}, "added_cations_1e14_per_cm2": {"Ga": 5.44, "Mo": 1.81}, "method": "Learned potentials made this structure. NEP89 quenched the two films, and PET-MAD relaxed them, and then, with every mass set to 25 u, melted the middle of the stack at 5000 K, held it at 3200 K for 4.5 ps, cooled it to 1400 K in 9 ps and then to 100 K, and relaxed it. r²SCAN at 500 eV (PAW, Γ point, dipole correction) then relaxed it for up to 12 steps, towards 0.12 eV/Å. Atoms tagged 0 stayed where the potentials put them, and those tagged 2 moved as one body. The undoped stacks' and crystalline oxides' values were calculated beforehand in the DFT code, with the same PAW files. A threshold shift is the vacuum step of a blank, which is the same stack with a layer of HfO₂, less this stack's.", "check_against_measurements": "This method missed its check: for six elements, differences between mean shifts were 0.32 V off, where 0.25 was allowed and predicting no change gives 0.44. That supports a large change's direction, and not its size. The other quantities are unchecked. No measured shift was compared for Ga. No measured shift was compared for Mo.", "limits": "There is no silicon channel, gate metal or fixed charge, and the layer was put at the interface by hand. The potentials have no explicit long-range electrostatics. PET-MAD's energies favour large dipoles more than r²SCAN's do, so it probably exaggerates differences between layers. The slab's free faces can set its gap. The melt's height is fixed by an assumed volume for each oxide, which the added thickness mostly repeats.", "note": "This is one small glass. Its step scatters from glass to glass by 0.6 to 1.2 V, depending on the layer, so only the mean of many is a prediction. A state's shares are as the DFT code divides it among the atoms, and another division would give other shares.", "zero_of_the_shifts": "The blank only adds HfO₂ to HfO₂, which should shift nothing, yet its vacuum step lies 0.26 ± 0.05 V from that of the stack with no layer, for an unknown cause. So the zero of these shifts is unsure by about that much, and those from the blank were mostly more negative than the measured ones.", "threshold_shift_of_all_cells_V": {"mean": 0.204, "standard_error": 0.068, "cells": 126, "mean_from_the_stack_with_no_layer": 0.467}, "r2SCAN": {"vacuum_step_hafnia_less_silica_eV": -2.118, "slab_gap_eV": 2.186, "highest_filled_state_shares": {"O": 0.94, "Si": 0.0, "Hf": 0.04, "Ga": 0.01, "Mo": 0.0}, "lowest_empty_state_shares": {"O": 0.34, "Si": 0.01, "Hf": 0.02, "Ga": 0.02, "Mo": 0.61}, "threshold_shift_V": 1.102, "largest_force_left_eV_per_angstrom": 0.054, "dopants": {"Ga": {"effective_coordination_number": 4.26, "oxygen_bond_angstrom": 1.876, "share_of_its_oxygens_on_Si": 0.29, "share_of_its_oxygens_on_Hf": 0.67}, "Mo": {"effective_coordination_number": 4.28, "oxygen_bond_angstrom": 1.82, "share_of_its_oxygens_on_Si": 0.2, "share_of_its_oxygens_on_Hf": 0.5}}, "Si_O_Si_bridges": 42, "oxygens_on_one_Si": 12, "O_O_bonds": 0}, "structure_from_the_learned_potentials": {"cell_angstrom": [10.5, 10.5, 29.0], "elements": "O Si O O O Si Si Si Si O O Si O O O O Si O O O O O O Si O Si O O O O O Si O O O O Si O O Si O O Si O Si Si O O O Si Si Si Si O Si Si O Si O O O Si Si O O O O O O O O O O Hf O O O Hf Hf Hf O O O Hf O O O O Hf Hf Hf Hf O Hf Hf O O O O O Hf Hf O O O Hf Hf Hf O O O O O O O Hf O O O O O O O Hf O O Hf Hf Hf O O Hf O O O O Hf O O O O O O Hf O Ga Mo O Ga O O O Ga Ga Mo O O Ga O O O O O O Ga O O", "tags": "10011101111111000001100011010111011110101011100001010001110100000111000122221112212121111111212211222121222122221112111221121212211122112211221211111111111111111111111", "positions_angstrom": [[2.041, 1.531, 11.689], [4.524, 10.298, 5.824], [1.972, 4.996, 6.37], [3.286, 0.052, 9.78], [2.205, 6.909, 12.373], [5.145, 4.616, 14.104], [3.104, 3.962, 6.94], [8.05, 6.31, 11.235], [5.753, 8.324, 10.895], [0.728, 8.249, 10.619], [9.6, 9.075, 15.833], [1.285, 8.235, 12.164], [1.379, 3.686, 9.903], [7.472, 2.46, 9.77], [4.598, 0.019, 7.462], [3.506, 0.895, 5.16], [0.924, 6.164, 6.835], [7.426, 4.479, 6.217], [9.435, 8.549, 8.534], [0.123, 8.117, 13.377], [7.064, 7.44, 10.667], [1.912, 10.171, 6.765], [0.801, 6.593, 8.404], [9.848, 1.529, 6.168], [9.419, 6.514, 10.383], [8.039, 5.879, 14.427], [3.828, 8.836, 5.6], [7.265, 1.04, 11.899], [4.62, 3.964, 6.273], [9.615, 1.953, 11.344], [3.405, 5.034, 10.979], [10.349, 7.485, 9.448], [3.237, 8.404, 8.118], [4.056, 4.752, 18.071], [1.876, 2.423, 14.198], [4.514, 5.782, 13.189], [3.464, 1.237, 10.869], [7.57, 10.186, 7.417], [4.808, 3.097, 13.698], [2.565, 8.672, 6.644], [6.106, 0.5, 14.141], [9.697, 3.078, 6.575], [8.266, 1.406, 10.705], [4.446, 7.428, 11.15], [3.632, 6.292, 11.932], [2.15, 1.126, 6.043], [9.974, 0.565, 7.481], [9.91, 5.659, 6.451], [6.497, 2.114, 6.804], [2.962, 3.983, 9.858], [7.138, 0.727, 6.233], [5.994, 0.328, 12.575], [8.919, 4.444, 6.923], [8.658, 4.427, 8.541], [4.135, 9.626, 8.746], [7.365, 4.021, 9.424], [5.456, 9.129, 9.523], [0.325, 8.961, 14.745], [6.092, 4.233, 8.419], [2.079, 9.572, 12.559], [2.488, 2.455, 6.939], [8.942, 10.105, 8.299], [6.124, 3.7, 6.876], [1.508, 7.546, 6.161], [8.492, 1.073, 5.389], [8.174, 6.409, 12.87], [8.635, 0.124, 9.789], [7.39, 4.877, 10.802], [3.309, 4.565, 8.405], [6.03, 0.002, 5.288], [0.724, 1.404, 5.311], [3.813, 2.612, 10.107], [3.555, 2.652, 22.022], [5.305, 3.768, 22.303], [0.059, 5.178, 21.821], [5.299, 5.139, 23.772], [1.53, 6.469, 20.314], [7.24, 10.338, 19.728], [5.282, 2.982, 18.295], [7.058, 1.185, 23.412], [7.056, 10.428, 21.83], [8.827, 4.097, 20.216], [1.804, 10.389, 23.784], [3.354, 0.098, 19.644], [7.053, 7.902, 22.013], [3.594, 7.331, 19.131], [10.173, 0.834, 17.689], [7.991, 1.181, 16.43], [8.785, 7.841, 17.419], [5.128, 8.296, 18.122], [0.056, 5.164, 19.589], [2.897, 5.551, 16.629], [3.544, 5.179, 21.821], [8.659, 2.33, 18.239], [8.809, 3.767, 22.306], [8.802, 5.142, 23.773], [1.439, 5.982, 17.934], [6.706, 1.504, 18.764], [8.811, 10.389, 23.782], [5.306, 10.39, 23.786], [5.303, 9.02, 22.313], [3.345, 5.463, 19.816], [3.552, 10.428, 21.829], [7.324, 9.075, 18.04], [0.058, 2.652, 22.023], [3.549, 6.43, 23.406], [1.806, 3.769, 22.309], [10.491, 10.305, 19.513], [0.057, 10.43, 21.825], [0.052, 7.904, 22.016], [5.309, 2.332, 23.832], [1.798, 7.582, 23.836], [2.536, 3.052, 16.946], [9.003, 6.301, 18.779], [8.926, 1.178, 19.838], [3.557, 1.183, 23.412], [7.189, 3.908, 18.096], [6.234, 6.755, 18.752], [4.088, 1.868, 19.32], [1.808, 2.332, 23.84], [5.304, 7.58, 23.834], [5.355, 9.516, 16.332], [3.243, 0.364, 14.984], [7.051, 6.432, 23.402], [0.408, 3.927, 12.701], [7.048, 5.178, 21.817], [3.611, 2.496, 15.27], [8.804, 9.02, 22.309], [0.058, 1.181, 23.413], [8.839, 9.181, 20.223], [1.758, 9.254, 20.183], [7.18, 5.254, 19.603], [7.06, 2.653, 22.019], [8.799, 7.582, 23.833], [5.314, 9.484, 19.947], [1.884, 3.949, 19.993], [1.802, 9.02, 22.31], [3.551, 7.903, 22.022], [1.579, 1.161, 19.445], [3.903, 7.348, 16.518], [1.802, 5.14, 23.783], [8.807, 2.333, 23.839], [3.406, 9.626, 17.94], [0.052, 6.434, 23.406], [4.264, 4.564, 15.496], [9.718, 0.64, 15.916], [3.624, 9.079, 15.512], [1.743, 8.585, 15.482], [1.593, 2.717, 18.481], [4.147, 8.48, 14.061], [10.398, 3.516, 18.285], [1.501, 4.958, 15.192], [1.691, 7.751, 18.959], [0.665, 2.772, 11.232], [0.329, 3.819, 14.464], [6.673, 4.998, 14.469], [5.354, 4.259, 20.143], [1.862, 0.681, 13.425], [0.102, 8.56, 18.281], [0.333, 0.097, 14.431], [4.568, 0.87, 11.979], [5.177, 1.972, 16.504], [10.089, 2.49, 15.391], [8.147, 6.859, 15.73], [6.321, 0.626, 15.901], [6.059, 9.266, 12.153], [9.322, 4.867, 14.63]]}, "structure_after_r2SCAN": {"cell_angstrom": [10.5, 10.5, 29.0], "elements": "O Si O O O Si Si Si Si O O Si O O O O Si O O O O O O Si O Si O O O O O Si O O O O Si O O Si O O Si O Si Si O O O Si Si Si Si O Si Si O Si O O O Si Si O O O O O O O O O O Hf O O O Hf Hf Hf O O O Hf O O O O Hf Hf Hf Hf O Hf Hf O O O O O Hf Hf O O O Hf Hf Hf O O O O O O O Hf O O O O O O O Hf O O Hf Hf Hf O O Hf O O O O Hf O O O O O O Hf O Ga Mo O Ga O O O Ga Ga Mo O O Ga O O O O O O Ga O O", "tags": "10011101111111000001100011010111011110101011100001010001110100000111000122221112212121111111212211222121222122221112111221121212211122112211221211111111111111111111111", "positions_angstrom": [[1.89, 1.466, 11.548], [4.524, 10.298, 5.824], [1.972, 4.996, 6.37], [3.204, 0.013, 9.722], [2.202, 6.899, 12.347], [5.132, 4.55, 13.922], [3.104, 3.962, 6.94], [8.025, 6.308, 11.174], [5.69, 8.251, 10.834], [0.733, 8.235, 10.562], [9.488, 8.98, 15.681], [1.259, 8.195, 12.1], [1.286, 3.574, 9.732], [7.452, 2.442, 9.734], [4.598, 0.019, 7.462], [3.506, 0.895, 5.16], [0.924, 6.164, 6.835], [7.426, 4.479, 6.217], [9.435, 8.549, 8.534], [0.064, 8.062, 13.263], [7.035, 7.426, 10.599], [1.912, 10.171, 6.765], [0.801, 6.593, 8.404], [9.848, 1.529, 6.168], [9.405, 6.511, 10.354], [7.988, 5.813, 14.306], [3.828, 8.836, 5.6], [7.106, 0.926, 11.77], [4.62, 3.964, 6.273], [9.482, 1.953, 11.425], [3.199, 4.938, 10.988], [10.337, 7.477, 9.419], [3.237, 8.404, 8.118], [3.999, 4.671, 17.862], [1.827, 2.379, 14.015], [4.545, 5.76, 13.038], [3.35, 1.197, 10.8], [7.57, 10.186, 7.417], [4.761, 3.052, 13.486], [2.565, 8.672, 6.644], [5.978, 0.468, 14.036], [9.697, 3.078, 6.575], [8.188, 1.371, 10.688], [4.397, 7.299, 10.949], [3.579, 6.236, 11.829], [2.15, 1.126, 6.043], [9.974, 0.565, 7.481], [9.91, 5.659, 6.451], [6.497, 2.114, 6.804], [2.863, 3.922, 9.801], [7.138, 0.727, 6.233], [5.848, 0.239, 12.484], [8.919, 4.444, 6.923], [8.658, 4.427, 8.541], [4.135, 9.626, 8.746], [7.362, 4.007, 9.408], [5.456, 9.16, 9.522], [0.236, 8.895, 14.638], [6.092, 4.233, 8.419], [2.032, 9.54, 12.485], [2.488, 2.455, 6.939], [8.942, 10.105, 8.299], [6.124, 3.7, 6.876], [1.508, 7.546, 6.161], [8.492, 1.073, 5.389], [8.124, 6.436, 12.8], [8.663, 0.121, 9.79], [7.38, 4.859, 10.786], [3.309, 4.565, 8.405], [6.03, 0.002, 5.288], [0.724, 1.404, 5.311], [3.739, 2.571, 10.065], [3.477, 2.517, 21.779], [5.227, 3.634, 22.06], [-0.019, 5.044, 21.578], [5.221, 5.004, 23.529], [1.45, 6.358, 20.091], [7.162, 10.244, 19.5], [5.196, 2.896, 18.092], [6.98, 1.05, 23.17], [6.978, 10.294, 21.588], [8.752, 3.911, 19.947], [1.726, 10.254, 23.542], [3.276, -0.017, 19.416], [6.975, 7.768, 21.77], [3.53, 7.239, 18.936], [10.087, 0.759, 17.504], [7.917, 1.156, 16.266], [8.702, 7.765, 17.263], [5.062, 8.185, 17.912], [0.0, 5.055, 19.351], [2.872, 5.495, 16.413], [3.466, 5.044, 21.578], [8.592, 2.292, 18.118], [8.731, 3.632, 22.063], [8.724, 5.007, 23.53], [1.399, 5.878, 17.723], [6.628, 1.443, 18.602], [8.733, 10.255, 23.54], [5.228, 10.255, 23.543], [5.225, 8.885, 22.07], [3.27, 5.36, 19.591], [3.474, 10.293, 21.586], [7.23, 9.011, 17.814], [-0.02, 2.517, 21.781], [3.471, 6.296, 23.164], [1.728, 3.635, 22.066], [10.418, 10.203, 19.288], [-0.021, 10.295, 21.582], [-0.026, 7.769, 21.774], [5.231, 2.197, 23.589], [1.72, 7.448, 23.593], [2.506, 2.976, 16.724], [8.931, 6.183, 18.6], [8.848, 1.055, 19.652], [3.479, 1.048, 23.17], [7.103, 3.833, 17.865], [6.182, 6.662, 18.548], [3.977, 1.76, 19.069], [1.73, 2.197, 23.597], [5.226, 7.445, 23.592], [5.266, 9.458, 16.178], [3.142, 0.314, 14.865], [6.973, 6.298, 23.159], [0.388, 3.944, 12.519], [6.97, 5.043, 21.574], [3.582, 2.429, 15.05], [8.726, 8.885, 22.066], [-0.02, 1.046, 23.17], [8.753, 9.054, 19.977], [1.685, 9.143, 19.959], [7.122, 5.152, 19.372], [6.982, 2.518, 21.776], [8.721, 7.447, 23.59], [5.225, 9.388, 19.714], [1.823, 3.833, 19.765], [1.724, 8.885, 22.067], [3.473, 7.768, 21.779], [1.507, 1.052, 19.222], [3.865, 7.271, 16.335], [1.724, 5.005, 23.54], [8.729, 2.198, 23.596], [3.288, 9.508, 17.708], [-0.026, 6.299, 23.163], [4.244, 4.491, 15.31], [9.63, 0.645, 15.729], [3.515, 9.051, 15.388], [1.65, 8.532, 15.387], [1.565, 2.604, 18.247], [4.016, 8.436, 13.934], [10.37, 3.413, 18.054], [1.493, 4.916, 14.982], [1.632, 7.648, 18.731], [0.535, 2.725, 11.09], [0.295, 3.794, 14.274], [6.665, 4.878, 14.301], [5.284, 4.138, 19.919], [1.751, 0.641, 13.293], [0.034, 8.45, 18.083], [0.25, 0.03, 14.314], [4.41, 0.794, 11.94], [5.105, 1.887, 16.318], [10.034, 2.453, 15.169], [8.037, 6.754, 15.632], [6.267, 0.539, 15.781], [5.895, 9.157, 12.14], [9.309, 4.858, 14.477]]}, "run_times": ["melt and quench of 2 cells with the learned potential PET-MAD, 64 runs (167 atoms): 2,276 to 6,122 s each on 4 vCPUs (AMD EPYC, Intel Xeon).", "r²SCAN relaxation, 128 runs (167 atoms): 87 to 890 s each on 16 vCPUs (AMD EPYC, Intel Xeon).", "HSE06 single point, 4 runs (167 atoms): 673 to 1,024 s each on 16 vCPUs (AMD EPYC, Intel Xeon)."]}